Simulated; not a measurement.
{"formula": "TlMnNbTe3", "space_group": "P2_1/m", "property": "magnetic ground state among collinear orders", "method": {"name": "r²SCAN+rVV10", "program": "dft", "known_error": "On metals of V to Ni other than oxides and halides in our tests, it told rightly whether a magnet has a net moment or is an antiferromagnet in 82 of 96, made strong magnets' net moments 14% too large on average, and gave moments to 13 of 22 that have no magnetic order. Its competing phases and elements may have used any of our builds. Put on one zero, their energies agreed within 0.13 meV per atom in nine of ten, but about one magnetic run in fifty ended in another state."}, "notes": ["The moments are spins alone, and a site's is that within a sphere whose radius is about 0.4 of its atom's shortest bond.", "A label such as Te3 counts that element's sites, in the structure's order.", "The values with spin–orbit coupling rest on a further run, with no atom moved and the spins started along c. All the others leave it out.", "Plain r²SCAN's moments in the antiferromagnetic metals that we tested were about right where the measured ones are large, but 1 to 2 μB too high where those are about 2 μB or less. Plain r²SCAN also gives moments, small or large, to many metals that have no magnetic order."], "caution": "Some of these results are doubtful; see the notes after them.", "values": {"magnetic_order": "antiferromagnetic", "kind_of_order_is_decided_in_this_method": true, "net_moment_μB_per_formula_unit": 0.0, "site_moments_μB": {"Mn": [3.88, -3.88], "Nb": [1.04, -1.04], "Te3": [0.04, -0.04]}, "with_spin_orbit": {"sizes_of_spin_moments_μB": {"Mn": 3.88, "Nb": 1.05}}, "without_it_on_the_same_k_points": {"sizes_of_spin_moments_μB": {"Mn": 3.88, "Nb": 1.05}}, "list_of_orders": [{"order": "the ground state's order (spins opposed in all of the Mn–Mn pairs at 3.22 Å, none at 8.51 Å and none at 8.72 Å)", "energy_meV_per_magnetic_atom": -44}, {"order": "spins opposed in all of the Mn–Mn pairs at 3.22 Å, all at 8.51 Å and none at 8.72 Å", "energy_meV_per_magnetic_atom": -43}, {"order": "spins opposed in all of the Mn–Mn pairs at 3.22 Å, none at 8.51 Å and all at 8.72 Å", "energy_meV_per_magnetic_atom": -38}, {"order": "spins opposed in all of the Mn–Mn pairs at 3.22 Å, all at 8.51 Å and all at 8.72 Å", "energy_meV_per_magnetic_atom": -34}, {"order": "parallel spins on Mn with Nb opposed", "energy_meV_per_magnetic_atom": 0}]}, "structure": {"cell": {"a": 8.512, "b": 3.952, "c": 10.886, "beta": 113.03}, "sites": [["Tl", "2e", -0.0054, 0.25, 0.2081], ["Mn", "2e", 0.4602, 0.25, 0.8787], ["Nb", "2e", 0.5397, 0.25, 0.3299], ["Te", "2e", 0.2081, 0.25, 0.6392], ["Te", "2e", 0.3056, 0.25, 0.0558], ["Te", "2e", 0.6754, 0.25, 0.6199]], "relaxed_in": "r²SCAN+rVV10", "starting_structure": "a calculated one from the Open Quantum Materials Database"}, "ground_state": {"method": "r²SCAN+rVV10", "program": "dft", "energy_above_hull_meV_per_atom": 43}, "notes_on_the_results": {"notes": ["By their coarse meshes of k-points, the list's energies can be several meV off.", "Spins are opposed in all of the Mn–Nb pairs at 3.01 Å and in all of the Mn–Mn pairs at 3.15 Å.", "This is the lowest state found from 12 collinear starts. The list's distances and energies, per Mn or Nb atom, are from rougher runs with fewer k-points, on the structure relaxed from parallel spins. With the two compared states relaxed and with the full k-points, this state lies 49 meV per Mn or Nb atom below the state whose large Mn spins are parallel. The list leaves out further states, from +0.4 up."]}}